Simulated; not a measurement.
{"conductor": "TiSi2 (C54)", "space_group": "Fddd", "boundary": "(101) twin boundary", "disorientation_deg": 59, "guest": "Ti in place of Si", "series": ["The resistance that guests add to the (101) twin boundary of TiSi2 (C54)", "The resistance that Ti adds to conductors' grain boundaries"], "method": "Landauer transmission at zero bias between two semi-infinite perfect crystals, from plane-wave PAW DFT in our DFT code, in r²SCAN, PBEsol and LAK (the meta-GGA of Lebeda, Aschebrock and Kümmel), all on one structure. The junction's potential comes from a slab of 138 atoms, with about 15 Å or more of each crystal, k-points that span 38 Å or more, a Gaussian smearing of 0.1 eV and no search for lower electronic states. Each crystal's potential comes from a bulk run of its own. The plane waves fade out smoothly around 360 eV in r²SCAN, 330 eV in PBEsol and 570 eV in LAK. The conductance per area, G, is averaged over the electrons' energies at 300 K, with the atoms at rest, and is summed over 778 inequivalent k-points in r²SCAN, which the program refined. With G₁ and G₂ the perfect crystals' ballistic conductances, the specific resistance is 1/G − (1/G₁ + 1/G₂)/2, a formula that takes the arriving electrons' directions to be randomised. 1 fΩ m² is 10⁻¹⁵ Ω m². Those sizes and methods are of the cell with 2.49 guests per nm². The clean boundary has the same cutoffs, in its own repeat.", "structure_found_by": "The clean boundary is flat, ordered and at 0 K. 928 trials on interatomic potentials, ranked by the learned potential PET-MAD, proposed its forms, at the crystal's own composition. r²SCAN relaxed the best in a periodic bicrystal, whose boundaries are about 14 Å apart, and this is the lowest that ended soundly, or the simplest that ties with it. It was then set between two perfect crystals at r²SCAN's lattice, which were held at the offset of that bicrystal's grains, and r²SCAN relaxed the 19 Å between them again, in a slab with about 7 Å or more of each. At 1.24 guests per nm², a learned potential proposed the guest's sites, r²SCAN relaxed 4 of them, and the lowest sound one was taken. Each denser cell starts from that site in a smaller repeat, with no new search, so it needn't be the lowest form at its coverage, and whether it would form wasn't calculated. Every cell was relaxed as a bicrystal with guests at one of its two boundaries, whose grains could part and slide, and then between perfect crystals as the clean one was. The guests are an ordered array, and not a random one. The dilute guest had no moment over 0.1 μB, so no cell has spin.", "tests": "On 15 ordered grain boundaries in 11 conductors, 25 Å of each crystal in the slab changed the resistance by at most 0.5%. Relaxing a region about 10 Å thicker around each of those boundaries changed its resistance by at most 2%. As a second code, SIESTA with TBtrans repeated 200 of our smaller ordered boundaries in PBEsol, on the same structures and by the same formula. Of those, 95 had a guest, and 183 were drawn at random. It gave no result on 2 more. Our DFT code's whole resistance differed from SIESTA's by a median 1.3%, and by at most 20%. In seven null tests, in which the guest was the host's own atom in a shaken supercell, the resistance came within 1.5% of the clean boundary's, and our margin for a real change is twice that. Without the refined run, what the guests add in the main method moved by a median 0.2% of the clean boundary's resistance, and by at most 3%, in 51 cells of 19 cases. A null test at copper's coherent twin was then 3.6% off, so without that run the margin is 7% at a boundary that reflects under a tenth.", "lab_check": "We found no usable measurement of what a known amount of an impurity adds to a boundary's resistance. On elemental metals' clean boundaries this method missed its lab check, as in earlier studies, since real polycrystals resisted up to several times as much.", "the_dilute_site": {"about": "In r²SCAN, PBEsol and RPBE, on r²SCAN's structures, scaled to each method's lattice, at a fixed length and at 0 K. A negative energy favours the boundary over the guest's lowest such site in the bulk. In 20 tests, twice the area moved such an energy by about 0.04 eV on average (3 to 6% of the mean size), and by 0.2 eV at most. The lab check above isn't of these energies.", "sort": "in place of Si", "distance_from_the_boundary's_plane_A": 0.0, "segregation_energy_eV": {"r²SCAN": -0.68, "PBEsol": -0.64, "RPBE": -0.6}}, "by_coverage": [{"guests_per_nm2": 1.24, "guests'_spacing_along_their_rows_and_between_those_A": [9.6, 8.4], "doubts": ["Some of these results are doubtful; see the notes after them."], "results": {"r²SCAN": {"specific_resistance_fOhm_m2": 1.45, "conductance_per_fOhm_m2": 0.3334, "perfect_crystal's_ballistic_conductance_per_fOhm_m2": 0.643, "percent_of_channels_reflected": 48.2, "program's_estimate_of_the_k_sum's_error_in_the_conductance_percent": 0.8}, "PBEsol": {"specific_resistance_fOhm_m2": 1.46, "conductance_per_fOhm_m2": 0.3315, "perfect_crystal's_ballistic_conductance_per_fOhm_m2": 0.643, "percent_of_channels_reflected": 48.4, "program's_estimate_of_the_k_sum's_error_in_the_conductance_percent": 0.7}, "LAK": {"specific_resistance_fOhm_m2": 1.42, "conductance_per_fOhm_m2": 0.3371, "perfect_crystal's_ballistic_conductance_per_fOhm_m2": 0.647, "percent_of_channels_reflected": 47.9, "program's_estimate_of_the_k_sum's_error_in_the_conductance_percent": 0.8}}, "clean_boundary's_specific_resistance_fOhm_m2": {"r²SCAN": 0.982, "PBEsol": 0.97, "LAK": 0.965}, "added_resistance_fOhm_m2": {"r²SCAN": 0.463, "PBEsol": 0.491, "LAK": 0.457}, "added_as_percent_of_the_clean": {"r²SCAN": 47, "PBEsol": 51, "LAK": 47}, "agreement": "All 3 methods with a value have it raise the resistance, by 47% to 51%.", "in_r²SCAN": {"guest's_neighbours_within_1.25_times_its_shortest_bonds_A": {"Si": [2.53, 2.62, 2.62, 2.72, 2.79, 2.87], "Ti": [2.68, 2.68, 2.77, 2.77, 2.82]}, "widening_over_the_clean_boundary_A": 0.06, "grains'_slide_from_the_start_A": 0.0, "largest_change_in_a_distance_under_3.5_A_from_the_start_A": 0.03, "guest's_Bader_charge_e": 0.97}, "notes_on_the_results": {"doubts": ["In r²SCAN and PBEsol and LAK this cell or the clean one lacks the second, refined self-consistent run, so their difference is less sure."]}}, {"guests_per_nm2": 2.49, "guests'_spacing_along_their_rows_and_between_those_A": [4.9, 8.2], "doubts": ["Some of these results are doubtful; see the notes after them."], "results": {"r²SCAN": {"specific_resistance_fOhm_m2": 2.32, "conductance_per_fOhm_m2": 0.2582, "perfect_crystal's_ballistic_conductance_per_fOhm_m2": 0.643, "percent_of_channels_reflected": 59.9, "program's_estimate_of_the_k_sum's_error_in_the_conductance_percent": 0.7}, "PBEsol": {"specific_resistance_fOhm_m2": 2.3, "conductance_per_fOhm_m2": 0.259, "perfect_crystal's_ballistic_conductance_per_fOhm_m2": 0.643, "percent_of_channels_reflected": 59.7, "program's_estimate_of_the_k_sum's_error_in_the_conductance_percent": 0.7}, "LAK": {"specific_resistance_fOhm_m2": 2.31, "conductance_per_fOhm_m2": 0.2596, "perfect_crystal's_ballistic_conductance_per_fOhm_m2": 0.647, "percent_of_channels_reflected": 59.9, "program's_estimate_of_the_k_sum's_error_in_the_conductance_percent": 0.7}}, "clean_boundary's_specific_resistance_fOhm_m2": {"r²SCAN": 0.982, "PBEsol": 0.97, "LAK": 0.965}, "added_resistance_fOhm_m2": {"r²SCAN": 1.34, "PBEsol": 1.33, "LAK": 1.34}, "added_as_percent_of_the_clean": {"r²SCAN": 136, "PBEsol": 138, "LAK": 139}, "agreement": "All 3 methods with a value have it raise the resistance, by 136% to 139%.", "in_r²SCAN": {"guest's_neighbours_within_1.25_times_its_shortest_bonds_A": {"Si": [2.53, 2.59, 2.59, 2.7, 2.76, 2.77], "Ti": [2.65, 2.65, 2.87, 2.87, 2.9]}, "widening_over_the_clean_boundary_A": 0.13, "grains'_slide_from_the_start_A": 0.0, "largest_change_in_a_distance_under_3.5_A_from_the_start_A": 0.11, "guest's_Bader_charge_e": 0.99}, "notes_on_the_results": {"doubts": ["In r²SCAN and PBEsol and LAK this cell or the clean one lacks the second, refined self-consistent run, so their difference is less sure."]}}], "the_boundary": {"about": "In r²SCAN, for the clean boundary in the periodic bicrystal. A bond joins unlike atoms within 3.47 Å. An atom is disturbed if its neighbours lie, as a root mean square, over a tenth of the shortest bond from their places in either grain.", "lattice_constants_A": [4.779, 8.228, 8.521], "energy_J_m2": 0.306, "excess_volume_A3_per_A2": -0.12, "repeat's_area_A2": 40.2, "the_boundary's_plane_is": "a mirror", "disturbed_atoms_per_nm2": 14.9, "net_bonds_missing_per_nm2": 0.0, "shortest_distances_A": {"bicrystal": {"Si–Si": 2.5, "Si–Ti": 2.52, "Ti–Ti": 3.14}, "bulk": {"Si–Si": 2.52, "Si–Ti": 2.55, "Ti–Ti": 3.19}}}, "structure_at_2.49_guests_per_nm2": {"guest's_place_among_the_atoms_between_counted_from_0": 29, "repeat_in_the_plane_A": [[8.228, 0.0, 0.0], [0.0, 4.885, 0.0]], "lower_crystal": {"fills_the_heights_below_A": 5.148, "vectors_A": [[0.0, 4.885, 0.0], [-8.228, 0.0, 0.0], [4.114, -1.1688, 2.0841]], "atoms_A": [["Ti", 9.257, 6.793, 10.359], ["Ti", 7.2, 5.519, 8.274], ["Si", 3.806, 4.246, 6.19], ["Si", 6.48, 4.246, 6.19], ["Si", 4.423, 5.519, 8.274], ["Si", 9.977, 5.519, 8.274]]}, "atoms_between_A": [["Ti", 1.026, 4.245, 6.19], ["Ti", 3.091, 1.798, 6.188], ["Si", 0.313, 1.803, 6.181], ["Si", 5.862, 1.806, 6.188], ["Si", 3.803, 4.24, 6.179], ["Si", 6.487, 4.249, 6.188], ["Si", 4.423, 0.624, 8.253], ["Si", 2.367, 3.084, 8.265], ["Si", 1.749, 0.641, 8.266], ["Si", 7.922, 3.079, 8.268], ["Ti", 7.2, 0.638, 8.276], ["Ti", 5.142, 3.071, 8.279], ["Si", 0.308, 4.357, 10.339], ["Si", 3.812, 1.875, 10.341], ["Ti", 1.035, 1.917, 10.35], ["Si", 5.863, 4.364, 10.352], ["Si", 6.461, 1.922, 10.355], ["Ti", 3.096, 4.326, 10.369], ["Ti", 7.22, 3.289, 12.399], ["Si", 4.41, 3.11, 12.411], ["Si", 2.366, 0.73, 12.421], ["Si", 7.9, 0.836, 12.438], ["Si", 1.762, 3.191, 12.435], ["Ti", 5.157, 0.68, 12.505], ["Si", 0.278, 2.069, 14.534], ["Si", 6.738, 0.073, 14.534], ["Ti", 2.965, 1.984, 14.534], ["Ti", 1.08, 4.491, 14.534], ["Si", 3.732, 4.449, 14.535], ["Ti", 5.798, 2.609, 14.535], ["Ti", 5.156, 0.68, 16.563], ["Si", 1.762, 3.191, 16.633], ["Si", 7.899, 0.836, 16.629], ["Si", 2.365, 0.73, 16.647], ["Si", 4.409, 3.11, 16.658], ["Ti", 7.218, 3.289, 16.669], ["Ti", 3.095, 4.326, 18.699], ["Si", 6.46, 1.922, 18.713], ["Si", 5.861, 4.364, 18.717], ["Ti", 1.034, 1.916, 18.718], ["Si", 3.811, 1.875, 18.728], ["Si", 0.307, 4.357, 18.729], ["Ti", 5.141, 3.071, 20.79], ["Ti", 7.199, 0.638, 20.793], ["Si", 7.921, 3.079, 20.8], ["Si", 1.748, 0.641, 20.802], ["Si", 2.366, 3.084, 20.803], ["Si", 4.422, 0.624, 20.816], ["Ti", 3.09, 1.797, 22.881], ["Ti", 1.025, 4.245, 22.878], ["Si", 3.802, 4.239, 22.889], ["Si", 6.486, 4.249, 22.88], ["Si", 0.312, 1.803, 22.887], ["Si", 5.861, 1.806, 22.88]], "upper_crystal": {"fills_the_heights_above_A": 23.92, "vectors_A": [[0.0, -4.885, 0.0], [8.228, 0.0, 0.0], [-4.114, 1.1688, 2.0841]], "atoms_A": [["Ti", -1.029, -1.914, 24.962], ["Ti", 1.028, -0.64, 22.878], ["Si", 4.422, 0.634, 20.794], ["Si", 1.748, 0.634, 20.794], ["Si", 3.805, -0.64, 22.878], ["Si", -1.749, -0.64, 22.878]]}}, "run_times": ["r²SCAN relaxation between two leads, in our DFT code (90 atoms): 9 s on one H200.", "r²SCAN relaxation of a bicrystal and its third vector, in our DFT code, 4 runs (84 to 168 atoms): 26 to 131 s each on 32 vCPUs (AMD EPYC).", "r²SCAN relaxation between two leads, in our DFT code, 2 runs (90 to 180 atoms): 54 to 132 s each on 32 vCPUs (AMD EPYC, Intel Xeon).", "r²SCAN transmission in our DFT code, 3 runs (138 to 276 atoms): 451 to 2,121 s each on 32 vCPUs (AMD EPYC).", "PBEsol transmission in our DFT code, 3 runs (138 to 276 atoms): 385 to 3,881 s each on 32 vCPUs (AMD EPYC, AMD EPYC 9755).", "LAK transmission in our DFT code, 2 runs (138 to 276 atoms): 2,940 to 13,844 s each on 32 vCPUs (AMD EPYC, Intel Xeon).", "LAK transmission in our DFT code (138 atoms): 87 s on one H100."]}